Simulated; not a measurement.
{"formula": "Li3BS3", "space_group": "Pnma", "property": "point defect", "of": {"defect": "S vacancy", "site_is_one_of": [["S", "4c", 0.2976, 0.25, 0.1584], ["S", "8d", 0.078, 0.5939, 0.2417]]}, "method": {"name": "DD-RSH-CAM supercell at one k-point, with the atoms held where r²SCAN left them after a search in PBEsol, and corrected for its size", "program": "VASP 6.6.1, with our DFT code for the band gap and the permittivities, and pydefect 0.10.1 for the correction", "known_error": "Seven anion vacancies' levels were 0.2 eV from measured ones on average."}, "notes": ["Charges from +2 to −2 were calculated, in a supercell of 56 atoms whose images lie 10.2 Å apart. There, at one mean-value k-point, away from Γ, VASP relaxed 13 defect structures with PBEsol, and then, with r²SCAN, the best at each charge that the defect held. A relaxation stops, often at its first step in the second functional, once it is predicted to gain under 4 meV more in the first or 8 meV in the second, and that gain is counted. One that runs out of steps may have up to 50 meV left. The size correction (after Kumagai and Oba) uses a static permittivity of 5.4 to 7.3 by axis.", "Only the nearest neighbours are listed, so longer bonds may be left out.", "The remaining notes are on the crystal's structure and ground state.", "The gap in r²SCAN is typically 20 to 30% too narrow, by our tests."], "caution": "Some of these results are doubtful; see the notes after them.", "values": {"host_band_gap_eV": 5.45, "stable_charges": [2, 1, 0, -1, -2], "transition_levels": [{"charges": "+2/+1", "above_valence_band_eV": 2.46, "below_conduction_band_eV": 2.99}, {"charges": "+1/0", "above_valence_band_eV": 2.51, "below_conduction_band_eV": 2.94}, {"charges": "0/-1", "above_valence_band_eV": 5.02, "below_conduction_band_eV": 0.44}, {"charges": "-1/-2", "above_valence_band_eV": 5.05, "below_conduction_band_eV": 0.41}]}, "structure": {"cell": {"a": 8.117, "b": 10.099, "c": 6.164}, "sites": [["Li", "4c", 0.0045, 0.25, 0.0479], ["Li", "8d", 0.17, 0.5095, 0.6039], ["B", "4c", 0.3809, 0.25, 0.8824], ["S", "4c", 0.2976, 0.25, 0.1584], ["S", "8d", 0.078, 0.5939, 0.2417]], "relaxed_in": "r²SCAN", "starting_structure": "a measured one from the Crystallography Open Database"}, "ground_state": {"method": "r²SCAN", "program": "our DFT code", "energy_above_hull_meV_per_atom": 0, "magnetic_order": "none"}, "notes_on_the_results": {"notes": ["VASP then ran DD-RSH-CAM on five of the defect's structures and on the perfect cell, with the atoms held. Those are the states that were stable in r²SCAN or might become so, and the hybrid hasn't tested any other charge. The valence-band top is the perfect cell's highest level, moved by r²SCAN's step from its k-point to the true top, and the gap of 5.5 eV is DD-RSH-CAM's by our DFT code. DD-RSH-CAM's share of exact exchange falls from 100% at short range to 28% at long range, which is the inverse of the crystal's electronic permittivity, and is half way between at 0.4 Å.", "As the Fermi level rises through the gap, the defect's charge goes from +2 to +1, then 0, then −1, then −2. (+2/+1) lies 2.46 eV above the valence-band top and 2.99 eV below the conduction-band bottom. (+1/0) lies 2.51 eV above the valence-band top and 2.94 eV below the conduction-band bottom. (0/−1) lies 5.02 eV above the valence-band top and 0.44 eV below the conduction-band bottom. (−1/−2) lies 5.05 eV above the valence-band top and 0.41 eV below the conduction-band bottom.", "Counting from the valence-band top, the study from r²SCAN's energies, in HSE06's gap of 4.1 eV, has (+2/+1) at 1.72 eV; (+1/0) at 1.88 eV. That puts (+2/+1) 2.42 eV and (+1/0) 2.26 eV below HSE06's conduction-band bottom.", "At a charge of +2, one Li atom nearby moves 1.1 Å away from the site, and then has 4 S at 2.38 to 2.88 Å, while one other Li atom moves 1.1 Å away from the site. At a charge of +1, with one unpaired electron and 67% of the atoms' spin on one B, its nearest B (at first 1.83 Å away) moves about 0.15 Å outwards. At a charge of 0, one B atom nearby moves 1.7 Å away from the site, and then has 1 B at 1.77 Å, 2 S at 1.83 to 1.87 Å and 1 Li at 2.57 Å, while one other B atom moves 0.9 Å towards the site. At a charge of −1, with one unpaired electron and 52% of the atoms' spin on one B, one B atom nearby moves 1.7 Å away from the site, and then has 1 B at 1.77 Å, 2 S at 1.84 to 1.88 Å and 1 Li at 2.54 Å, while one other B atom moves 0.9 Å towards the site. At a charge of −2, one B atom nearby moves 1.8 Å away from the site, and then has 1 B at 1.76 Å, 2 S at 1.83 to 1.87 Å and 1 Li at 2.57 Å.", "At a charge of +2 and +1 at least one starting structure didn't settle, or rearranged the whole cell, and is left out. It didn't settle on every site, so a lower one may have been missed.", "The charges +1 and −1 are stable by 0.02 eV at most, which is within this method's error, so they may not all be stable. In the study in r²SCAN, the last electron at a charge of −1 and −2 is bound hardly more deeply, if at all, than one that traps itself in the perfect crystal, which gains 0.31 eV with its self-interaction avoided. So it may belong or pass to the host, and those charges may not be stable.", "The remaining notes are on the crystal's structure and ground state.", "Only estimates put some other structures of this formula higher, so one may still be lower. They rest partly on a stored DFT result in ABINIT's r²SCAN, shifted by a fit to the scale of our DFT code's r²SCAN, and partly on a structure that a learned potential relaxed, and DFT didn't."]}, "run_times": {"this_property": ["Our DFT code, r²SCAN DFPT permittivity and Born charges with their ground state (28 atoms, 24 k-points, further k-points of its own for the field's response): 14 s on 16 vCPUs (AMD EPYC).", "Our DFT code, RPA@r²SCAN dielectric matrix at one q-point with its ground state (28 atoms, 2 k-points, 2,108 empty bands, 100 eV screening cutoff): 87 s on 16 vCPUs (AMD EPYC).", "Our DFT code, DD-RSH-CAM single point (28 atoms, 12 k-points): 72 s on 16 vCPUs (AMD EPYC).", "Our DFT code, DD-RSH-CAM's screened stand-in single point with band energies (28 atoms, 12 k-points, bands at 4 k-points): 2.2 min on 16 vCPUs (AMD EPYC).", "Our DFT code, r²SCAN single point (28 atoms, 24 k-points): 9 s on 4 vCPUs (AMD EPYC).", "Our DFT code, HSE06 single point with band energies (28 atoms, 12 k-points, bands at 4 k-points): 93 s on 16 vCPUs (AMD EPYC).", "Our DFT code, r²SCAN single point with band energies (28 atoms, 54 k-points, bands at 4 k-points): 5 s on 16 vCPUs (AMD EPYC).", "Our DFT code, r²SCAN DFPT Γ-point phonons, permittivity and Born charges with their ground state (28 atoms, 24 k-points, further k-points of its own for the field's response): 48 s on 16 vCPUs (AMD EPYC).", "pydefect, finite-size charge corrections, 19 runs: 2 to 8 s each on 4 vCPUs, summing to 73 s.", "Its runs, timed or not, include those on the perfect crystal, and the semilocal search for the defect's structures."]}}